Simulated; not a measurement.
{"formula": "Mg3CdPo4", "space_group": "P-43m", "property": "electric field gradients and quadrupole couplings", "method": {"name": "r²SCAN+rVV10", "program": "dft", "known_error": "In our tests on 74 crystals, 83 quadrupole couplings of various elements lay typically 10% from the measured ones, and within 25% four times in five, though small ones can be far off."}, "notes": ["The gradients are for atoms at rest. Vzz is the tensor's principal value of largest size. A coupling is the size of eQVzz/h, for the isotope's tabulated quadrupole moment Q (Stone, IAEA, INDC(NDS)-0833, 2021).", "Spin–orbit coupling is left out, which can move the gradients at and beside Po. In our tests it moved some heavy elements' by next to nothing, and Bi's in Bi₂Se₃ by over half.", "We haven't compared a gradient at Po with measurement, so the known error doesn't cover it.", "The remaining notes are on the crystal's structure and ground state.", "Nearly all the compounds of Po from which the hull is built are copies of like elements' compounds, so a missing competing phase is likelier than usual.", "The ground state's two gaps alone don't show whether spin–orbit coupling has inverted the bands.", "Without spin–orbit coupling, the gap in r²SCAN+rVV10 of a compound of Pb, Bi or Po can be far wider than the real one, as it is in PbTe and Bi₂Te₃.", "With spin–orbit coupling a gap in r²SCAN+rVV10 is usually too narrow, unless the bands are inverted, so it needn't be nearer the real one than the gap without."], "structure": {"cell": {"a": 6.646}, "sites": [["Mg", "3c", 0, 0.5, 0.5], ["Cd", "1a", 0, 0, 0], ["Po", "4e", 0.2528, 0.2528, 0.2528]], "relaxed_in": "r²SCAN+rVV10", "starting_structure": "a guess, made by putting other elements into another crystal's structure, with its cell estimated from like compounds, by learned potentials and a fit to DFT's volumes"}, "values": {"sites": {"Mg": {"Vzz_1e21_V_per_m2": -0.092, "asymmetry": 0.0, "Vzz_axis": "along ⟨100⟩", "isotope": "25Mg", "quadrupole_coupling_size_MHz": 0.443, "highest_NQR_line_MHz": 0.133}, "Cd": {"Vzz_1e21_V_per_m2": 0.0}, "Po": {"Vzz_1e21_V_per_m2": 21.7, "asymmetry": 0.0}}}, "ground_state": {"method": "r²SCAN+rVV10", "program": "dft", "energy_above_hull_meV_per_atom": 3, "magnetic_order": "none"}, "notes_on_the_results": {"notes": ["Among the atoms of Mg, Vzz lies along 3 different directions."]}, "run_times": {"this_property": ["r²SCAN+rVV10 single point with electric field gradients (8 atoms, 128 k-points): 24 s on 4 vCPUs (Intel Xeon)."]}}